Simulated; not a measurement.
{"formula": "Ca2Ag5", "space_group": "Ibam", "property": "Bader charges", "method": {"name": "r²SCAN, with Bader's analysis of the density", "program": "our DFT code", "known_error": "In our tests on over 100 crystals, our DFT code's and VASP's mean charges of an element differed by 0.01 e in the median, and by about 0.3 e at most, in perchlorates, where our DFT code's match a calculation with all the electrons."}, "notes": ["Sites are numbered by element in the order of the structure's list, and are given only where an element's atoms differ by 0.05 e or more.", "A Bader charge is not an oxidation state: in a salt it's usually smaller, and in an alloy it also counts how the atoms share the space.", "Our own script averages the atoms' charges, and gives any maximum of the density on a bond between two like atoms of a non-metal or metalloid to those atoms.", "Electrons between the atoms, as in an electride, count as an atom's unless the density has a maximum there."], "values": {"mean_charges_e": {"Ca": 1.38, "Ag": -0.55}, "charges_of_unlike_sites_e": {"Ag1": -0.43, "Ag2": -0.43, "Ag3": -0.73}, "mean_basin_volumes_Å3": {"Ca": 14.6, "Ag": 24.6}}, "structure": {"cell": {"a": 7.71, "b": 12.896, "c": 6.118}, "sites": [["Ca", "8j", 0.1882, 0.396, 0], ["Ag", "4a", 0, 0, 0.25], ["Ag", "8g", 0, 0.2226, 0.25], ["Ag", "8j", 0.228, 0.6397, 0]], "relaxed_in": "r²SCAN", "starting_structure": "a calculated one from the Alexandria database"}, "ground_state": {"method": "r²SCAN", "program": "our DFT code", "energy_above_hull_meV_per_atom": 45, "magnetic_order": "none"}, "run_times": {"this_property": ["Our DFT code, r²SCAN single point with Bader charges (14 atoms, 300 k-points): 11 s on 16 vCPUs (AMD EPYC)."]}}